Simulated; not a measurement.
{"formula": "C16H28CuN2O10S4", "space_group": "P-1", "property": "orbital make-up of the electronic states", "method": {"name": "r²SCAN+rVV10, with Löwdin's projections of the states", "program": "our DFT code", "known_error": "In our tests on 61 crystals, our DFT code and VASP agreed within 0.05 eV on a centre and 1 point on a share nine times in ten, but another choice of orbitals often changes a share by 10 to 60% of itself, and typically moves a centre by 0.1 eV, or by 0.3 for an early metal's d and 0.7 for a metal's p."}, "notes": ["Our DFT code projects the states on free atoms' orbitals, made orthogonal by Löwdin's method, and our own script averages over energy, so counts and shares are approximate.", "A shell's centre is the mean energy of the middle 80% of its filled states, over all its element's atoms, and its marks are the means around their 10% and 90% points. Its count includes its share of the bonds, so a formally empty shell has one too.", "Energies are from the valence-band top, and states are counted down to −12 eV. A shell may have gaps between its marks, so its centre is a mean and needn't be a level. Weight in a distant band can pull a mark far out, and the centre too.", "The shares of the highest filled and the lowest empty state are means over any states that are degenerate with them. Those within 0.3 eV can differ, since a flatter band nearby can outweigh that state.", "The rest of the states lies in shells that aren't named, such as most elements' outer s, or in no orbital, as between the atoms. Most metals' empty p shells aren't projected on, so their neighbours' counts and shares take in part of that weight.", "The remaining notes are on the crystal's structure and ground state.", "Without a U, the gap in r²SCAN+rVV10 of a compound with moments on an open d shell can be several times too narrow.", "r²SCAN+rVV10 can choose the wrong magnetic order, or give one to a crystal that really has none."], "caution": "Some of these results are doubtful; see the notes after them.", "structure": {"cell": {"a": 5.978, "b": 8.368, "c": 12.466, "alpha": 104.36, "beta": 95.11, "gamma": 107.19}, "sites": [["N", "2i", 0.2644, 0.3694, 0.817], ["H", "2i", -0.0088, 0.4361, 0.7433], ["H", "2i", -0.0077, 0.0589, 0.6737], ["H", "2i", 0.0015, 0.6614, 0.6465], ["H", "2i", 0.0985, 0.7177, 0.1801], ["H", "2i", 0.1045, 0.3456, 0.5539], ["H", "2i", 0.1044, 0.1312, 0.4962], ["H", "2i", 0.2188, 0.8684, 0.3876], ["H", "2i", 0.2036, 0.8261, 0.7302], ["H", "2i", 0.3, 0.4685, 0.8922], ["H", "2i", 0.2941, 0.2651, 0.8392], ["H", "2i", 0.3399, 0.7448, 0.5825], ["H", "2i", 0.384, 0.5376, 0.207], ["H", "2i", 0.417, 0.547, 0.7301], ["H", "2i", 0.4189, 0.1696, 0.651], ["Cu", "1a", 0, 0, 0], ["C", "2i", 0.0334, 0.8272, 0.3472], ["C", "2i", 0.0136, 0.3193, 0.7601], ["C", "2i", 0.134, 0.233, 0.5748], ["C", "2i", 0.3095, 0.7589, 0.0248], ["C", "2i", 0.3923, 0.2864, 0.6344], ["C", "2i", 0.434, 0.657, 0.4407], ["C", "2i", 0.4399, 0.9323, 0.1186], ["C", "2i", 0.4389, 0.4289, 0.7447], ["O", "2i", 0.1721, 0.7187, 0.6697], ["O", "2i", 0.2829, 0.5124, 0.4165], ["O", "2i", 0.3677, 0.0563, 0.8284], ["O", "2i", 0.4045, 0.6453, 0.0142], ["O", "2i", 0.4621, 0.7818, 0.5338], ["S", "2i", 0.0422, 0.7319, 0.9471], ["S", "2i", 0.3105, 0.0913, 0.1455]], "relaxed_in": "r²SCAN+rVV10", "starting_structure": "a measured one from the Crystallography Open Database"}, "values": {"filled_shells": {"N 2p": {"electrons_per_atom": 3.3, "centre_eV": -8.5, "lower_mark_eV": -11.2, "upper_mark_eV": -5.1}, "H 1s": {"electrons_per_atom": 0.6, "centre_eV": -7.0, "lower_mark_eV": -10.8, "upper_mark_eV": -4.2}, "Cu 3d": {"electrons_per_atom": 9.5, "centre_eV": -3.08, "lower_mark_eV": -4.4, "upper_mark_eV": -1.8}, "C 2p": {"electrons_per_atom": 2.5, "centre_eV": -6.57, "lower_mark_eV": -10.0, "upper_mark_eV": -3.9}, "O 2p": {"electrons_per_atom": 4.7, "centre_eV": -5.49, "lower_mark_eV": -9.3, "upper_mark_eV": -2.5}, "S 3p": {"electrons_per_atom": 4.3, "centre_eV": -3.3, "lower_mark_eV": -7.3, "upper_mark_eV": -1.6}}, "shares_within_0.3_eV_of_the_valence_band_top_percent": {"S 3p": 67, "Cu 3d": 21, "O 2p": 7, "C 2p": 2, "the rest": 3}, "shares_within_0.3_eV_of_the_conduction_band_bottom_percent": {"C 2p": 39, "O 2p": 27, "S 3p": 23, "Cu 3d": 1, "H 1s": 1, "the rest": 8}, "shares_of_the_highest_filled_state_percent": {"S 3p": 68, "Cu 3d": 21, "O 2p": 7, "C 2p": 1, "the rest": 3}, "shares_of_the_lowest_empty_state_percent": {"C 2p": 40, "O 2p": 28, "S 3p": 22, "H 1s": 1, "the rest": 9}, "other_spins_edge_below_the_valence_band_top_eV": 1.53, "other_spins_edge_above_the_conduction_band_bottom_eV": 0.0, "top_and_bottom_have_opposite_spins": false}, "ground_state": {"method": "r²SCAN+rVV10", "program": "our DFT code", "energy_above_hull_meV_per_atom": 136, "magnetic_order": "ferromagnetic", "kind_of_order_is_decided_in_this_method": false}, "notes_on_the_results": {"notes": ["What a shell has below the lowest energy that is counted, as in the 2s bands of N, O and F, is left out, so its count can be short. That limit may run through a band here, so the marks and centres of N 2p, H 1s and C 2p may depend on it.", "The remaining notes are on the crystal's structure and ground state.", "Its volume ends 6% smaller than in the measured structure from which it began. The calculation leaves out thermal and zero-point expansion.", "The magnetic order is undecided, since the lowest states are too close to rank with confidence."]}, "run_times": {"this_property": ["Our DFT code, r²SCAN+rVV10 single point with density of states (61 atoms, 60 k-points, 400-point k-mesh for the density of states, spin-polarised): 8.4 min on 16 vCPUs (Intel Xeon)."]}}